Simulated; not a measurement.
{"formula": "K3Sr2PaS6", "space_group": "C2/m", "property": "refractive index and optical absorption", "method": {"name": "r²SCAN+rVV10 by independent particles, moved to HSE06's gap, without excitons, local fields, phonons or spin–orbit coupling", "program": "dft", "known_error": "In our tests on 54 crystals with direct gaps over 1.2 eV, it missed the refractive index measured below the gap by 3% on average, while Abbe numbers were about a quarter too high, and absorption near the edge was often only half the measured."}, "notes": ["If p, d or f levels of Pa form a band edge, spin–orbit coupling mixes them, which can brighten a weak or forbidden transition, though not one that parity forbids, and can shrink the spread between polarisations. r²SCAN+rVV10 misplaces the f levels of Pa, so the transitions from or to them are unreliable.", "The onsets share the error of HSE06's gap. In our three tests on gaps that end in an empty f level, HSE06 without spin–orbit coupling lay 0 to 1.1 eV above the measured optical gap.", "Coordinates of k are in the reciprocal axes of the conventional cell.", "The remaining notes are on the crystal's structure and ground state.", "Few compounds of Pa have been made, so a missing competing phase is likelier than usual.", "The gap in r²SCAN+rVV10 is typically 20 to 30% too narrow, by our tests.", "With spin–orbit coupling a gap in r²SCAN+rVV10 is usually too narrow, so it needn't be nearer the real one than the gap without."], "caution": "Some of these results are doubtful; see the notes after them.", "values": {"refractive_index_at_long_wavelengths": 2.05, "electronic_permittivity": 4.2, "refractive_index_at_589_nm": 2.14, "refractive_index_at_589_nm_by_polarisation": {"perpendicular to the ab plane": 2.09, "along b": 2.16, "along a": 2.16}, "birefringence_at_long_wavelengths": 0.056, "birefringence_at_589_nm": 0.068, "abbe_number": 16, "onset_of_direct_absorption_at_1_per_μm_eV": 3.74, "onset_above_band_gap_eV": 0.29, "onset_of_direct_absorption_at_10_per_μm_eV": 3.8, "direct_absorption_at_589_nm_per_μm": 0, "efficiency_of_an_ideal_solar_cell_0.5_μm_thick_by_direct_absorption_percent": 0.8}, "structure": {"cell": {"a": 7.319, "b": 12.659, "c": 7.633, "beta": 108.74}, "sites": [["K", "2a", 0, 0, 0], ["K", "4g", 0, 0.3279, 0], ["Sr", "4h", 0, 0.1662, 0.5], ["Pa", "2d", 0, 0.5, 0.5], ["S", "4i", 0.2699, 0, 0.7098], ["S", "8j", 0.2212, 0.3488, 0.7101]], "relaxed_in": "r²SCAN+rVV10", "starting_structure": "a calculated one from the Alexandria database"}, "ground_state": {"method": "r²SCAN+rVV10", "program": "dft", "energy_above_hull_meV_per_atom": 0, "magnetic_order": "none"}, "notes_on_the_results": {"notes": ["Every transition is moved up by 1.08 eV, which makes the least direct gap 3.46 eV, as in HSE06. That is also its band gap, to within 0.02 eV.", "The transition across r²SCAN+rVV10's least direct gap, at the zone-boundary point k = (0, 1, 0.5), is weak: its Kane energy 2|p|²/m is 0.02 eV, as a mean over polarisations. The first transition at that point whose mean Kane energy is 1 eV or more lies 2.20 eV higher.", "Some polarisation reaches 1 per μm at 3.50 eV, and at 3.78 eV all of them do, a spread of 0.28 eV. The first polarisation lies along a and the last perpendicular to the ab plane, 89° apart. In between, the strongest absorption falls back to 0.20 per μm, at 3.68 eV.", "Up to 10 eV, the mean ε₂, smoothed by 0.1 eV, has peaks of 3.7 at 4.3 eV, 7.0 at 6.0 eV and 5.1 at 8.6 eV.", "Spin–orbit coupling, which is left out, narrows the least direct gap by 0.10 eV, and may move the onsets by as much."]}, "run_times": {"this_property": ["HSE06 single point with band energies (12 atoms, 30 k-points, bands at 4 k-points): 1.9 min on 16 vCPUs (AMD EPYC).", "r²SCAN+rVV10 single point with independent-particle optics (12 atoms, 60 k-points, 30-point k-mesh for the optics, 130 bands, k·p interpolation between the k-points): 76 s on 4 vCPUs (AMD EPYC).", "r²SCAN+rVV10 single point with independent-particle optics (12 atoms, 60 k-points, 1 k-point for the optics, 45 empty bands): 41 s on 4 vCPUs (AMD EPYC).", "Together these used 38 vCPU-minutes."]}}